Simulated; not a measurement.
{"formula": "Hf4MnSb2", "space_group": "I4/mcm", "property": "electric field gradients and quadrupole couplings", "method": {"name": "r²SCAN", "program": "dft", "known_error": "In our tests on 74 crystals, none a known magnet or with a U, 83 quadrupole couplings lay typically 10% from the measured ones, but small ones can be far off, and in four salts with nearly degenerate d orbitals Fe's Mössbauer splittings were mostly 1.6 to 3 times too large."}, "notes": ["The gradients are for atoms at rest. Vzz is the tensor's principal value of largest size. A coupling is the size of eQVzz/h, for the isotope's tabulated quadrupole moment Q (Stone, IAEA, INDC(NDS)-0833, 2021).", "Spin–orbit coupling is left out, which can move the gradients at and beside Hf and Sb. In our tests it moved some heavy elements' by next to nothing, and Bi's in Bi₂Se₃ by over half.", "The gradients are those of the magnetic state, whose order, uneven filling of the orbitals or slight distortion can give a site a gradient or an asymmetry that the structure's symmetry forbids. Where it makes a site's atoms differ, the largest is given. An NQR line leaves out the hyperfine field of that order, which would split it.", "The remaining notes are on the crystal's structure and ground state.", "r²SCAN can give a metal moments that are too large, or that the real one lacks, and can choose the wrong order."], "caution": "Some of these results are doubtful; see the notes after them.", "structure": {"cell": {"a": 10.852, "c": 5.266}, "sites": [["Hf", "16k", 0.0813, 0.1998, 0], ["Mn", "4a", 0, 0, 0.25], ["Sb", "8h", 0.145, 0.645, 0]], "relaxed_in": "r²SCAN", "starting_structure": "a calculated one, made by putting other elements into a structure from the Materials Project or the Crystallography Open Database and relaxing it with the learned potential PET-OMat"}, "values": {"sites": {"Hf": {"Vzz_1e21_V_per_m2": 10.7, "asymmetry": 0.49, "isotope": "177Hf", "quadrupole_coupling_size_MHz": 869, "highest_NQR_line_MHz": 182}, "Mn": {"Vzz_1e21_V_per_m2": 0.88, "asymmetry": 0.0, "isotope": "55Mn", "quadrupole_coupling_size_MHz": 7.01, "highest_NQR_line_MHz": 2.1}, "Sb": {"Vzz_1e21_V_per_m2": 11.1, "asymmetry": 0.23, "Vzz_axis": "along c", "isotope": "121Sb", "quadrupole_coupling_size_MHz": 146, "highest_NQR_line_MHz": 43.4}}}, "ground_state": {"method": "r²SCAN", "program": "dft", "energy_above_hull_meV_per_atom": 13, "magnetic_order": "antiferromagnetic"}, "notes_on_the_results": {"notes": ["By Löwdin's projections, Sb's p orbital along the axis of Vzz holds 1.23 electrons, and the two across it 1.27 each on average. These counts move charge from anions to cations, so they compare only between sites with like neighbours, and to about 0.03 electron. In our tests an imbalance of under 0.2 electron followed the gradient poorly.", "At Hf and Mn, a coarser mesh of k-points may change the gradient by up to a quarter, or by 0.04 × 10²¹ V/m² where it is small."]}, "run_times": {"this_property": ["r²SCAN single point with electric field gradients, 2 runs (28 atoms, spin-polarised): 62 s (80 k-points) and 65 s (160 k-points) on 16 vCPUs (AMD EPYC).", "r²SCAN single point (28 atoms, 160 k-points, spin-polarised): 89 s on 16 vCPUs (AMD EPYC).", "Together these used 58 vCPU-minutes."]}}